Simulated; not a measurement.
{"formula": "Na3SbS4", "space_group": "P-42_1c", "property": "the electronic and static permittivities, Born charges and optical vibrations at Γ", "method": {"name": "the dielectric response, starting from the crystal as relaxed in B3LYP", "program": "our DFT code", "run_in": "B3LYP", "by_quantity": ["birefringence: B3LYP, of the electrons alone, at long wavelengths; in size", "refractive index: B3LYP, of the electrons alone, at long wavelengths"], "in_general": "Perturbation theory gives the electronic permittivity and, except in most magnets, the Born charges. Where it can't take the ground state's functional, another stands in. Harmonic vibrations give the ions' part. Against measurements, r²SCAN's electronic permittivity was typically 5% off (HSE06's 2%), at worst 31% high or 66% low, and the top frequency 3%. Across 120 crystals, r²SCAN's static permittivity was typically 4% off below 20, and 21% above. Our DFT code gives the electrons' response and force constants. A repeat uses VASP. Our own scripts take slopes where runs give only forces or Berry phases, impose symmetry and sum rules, find the modes, and apply Gonze and Lee's formulas.", "caveats": ["Our DFT code calculated the response to a field and the vibrations at Γ by perturbation theory in B3LYP, for the relaxed crystal. The force constants come from a coarser k-mesh than usual, and are corrected by the change that r²SCAN shows between the two. The field's k-mesh was a little too coarse. So the response is corrected by two thirds of the change that r²SCAN shows from that mesh to a converged one, since HSE06's electronic permittivity changed by about that share in our tests.", "Those differ slightly, which adds to the error of any difference between the runs, and can by itself fail a check."]}, "caution": "Some of these results are doubtful; see the notes after them.", "structure": {"cell": {"a": 7.524, "c": 7.675}, "sites": [["Na", "2a", 0, 0, 0], ["Na", "4d", 0, 0.5, 0.248], ["Sb", "2b", 0, 0, 0.5], ["S", "8e", 0.1782, 0.1787, 0.3177]], "relaxed_in": "B3LYP", "starting_structure": "a measured one from the Crystallography Open Database"}, "values": {"electronic_permittivity": 3.63, "static_permittivity": null, "refractive_index": 1.904, "birefringence": 0.006, "lowest_optical_vibration_at_Γ_in_cm⁻¹": -21, "highest_vibration_at_Γ_without_the_longitudinal_shift_in_cm⁻¹": 382, "highest_vibration_at_Γ_with_the_longitudinal_shift_in_cm⁻¹": 392}, "notes_on_the_results": {"notes": ["Our DFT code calculated the response to a field and the vibrations at Γ by perturbation theory in B3LYP, for the relaxed crystal. The force constants come from a coarser k-mesh than usual, and are corrected by the change that r²SCAN shows between the two. The field's k-mesh was a little too coarse. So the response is corrected by two thirds of the change that r²SCAN shows from that mesh to a converged one, since HSE06's electronic permittivity changed by about that share in our tests. Uncorrected, its mean is 3.62.", "Electronic permittivity ε∞, with the ions held: 3.62 in the plane of a and b and 3.64 along c, with a mean of 3.63. Well below the gap and above the vibrations, the mean gives a refractive index of 1.904, and the birefringence is 0.006, with the higher index for a field along c.", "Born charges in e, as means over directions: Na1 +1.26 (principal values +1.10, +1.10 and +1.58), Na2 +1.13 (principal values +0.85, +1.27 and +1.27), Sb +2.84, S −1.59 (principal values −2.05, −1.41 and −1.31).", "The static permittivity is too unsure to count as a result. A polar vibration, at 21i cm⁻¹, is too near zero to tell whether the crystal would distort, since for such a vibration a real frequency under 24 cm⁻¹ can't be told from an imaginary one. From the electrons and the real vibrations alone, the static permittivity would be 19.0 in the plane of a and b and 18.5 along c, with a mean of 18.8.", "Optical vibrations at Γ, without the longitudinal shift, run from 21i to 382 cm⁻¹, and number 45. The lowest one's kinetic energy is 68% S and 29% Na, and the highest one's 73% S and 27% Sb. With the field that a long polar wave brings, the highest frequency in any direction is 392 cm⁻¹.", "By site, the lowest vibration's kinetic energy is 68% S and 26% Na1."], "on_the_method": {"caveats": ["The static permittivity is too unsure to count as a result. A polar vibration, at 21i cm⁻¹, is too near zero to tell whether the crystal would distort, since for such a vibration a real frequency under 24 cm⁻¹ can't be told from an imaginary one."]}}, "run_times": {"this_calculation": ["Our DFT code, B3LYP DFPT Γ-point phonons with their ground state (16 atoms, 3×3×3 k-mesh): 19 min on 32 vCPUs (AMD EPYC).", "Our DFT code, r²SCAN DFPT Γ-point phonons with their ground state, 2 runs (16 atoms): 20 s (3×3×3 k-mesh) and 48 s (36 k-points) on 16 vCPUs.", "Our DFT code, B3LYP single point (16 atoms, 3×3×3 k-mesh): 26 s on 16 vCPUs (Intel Xeon).", "Our DFT code, B3LYP DFPT permittivity and Born charges with their ground state (16 atoms, 3×3×3 k-mesh): 6.4 min on 32 vCPUs (Intel Xeon).", "Our DFT code, r²SCAN DFPT permittivity and Born charges with their ground state (16 atoms, 3×3×3 k-mesh): 2.5 min on 16 vCPUs (Intel Xeon).", "Our DFT code, r²SCAN DFPT permittivity and Born charges with their ground state (16 atoms, 36 k-points, further k-points of its own for the field's response): 14 s on 16 vCPUs (AMD EPYC).", "Together these used 15 vCPU-hours."]}}